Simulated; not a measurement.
{"formula": "Y6Al2Sb", "space_group": "Immm", "property": "orbital make-up of the electronic states", "method": {"name": "r²SCAN, with Löwdin's projections of the states", "program": "our DFT code", "known_error": "In our tests on 61 crystals, our DFT code and VASP agreed within 0.05 eV on a centre and 1 point on a share nine times in ten, but another choice of orbitals often changes a share by 10 to 60% of itself, and typically moves a centre by 0.1 eV, or by 0.3 for an early metal's d and 0.7 for a metal's p."}, "notes": ["Our DFT code projects the states on free atoms' orbitals, made orthogonal by Löwdin's method, and our own script averages over energy, so counts and shares are approximate.", "A shell's centre is the mean energy of the middle 80% of its filled states, over all its element's atoms, and its marks are the means around their 10% and 90% points. Its count includes its share of the bonds, so a formally empty shell has one too.", "Energies are from the Fermi level, and states are counted down to −17 eV. A shell may have gaps between its marks, so its centre is a mean and needn't be a level. Weight in a distant band can pull a mark far out, and the centre too.", "Densities of states are of both spins, and are converged to about 5%, except beside narrow peaks and in dips. Those at the Fermi level are averaged over about 0.1 eV, so beside a steep edge they take in its tail.", "The rest of the states lies in shells that aren't named, such as most elements' outer s, or in no orbital, as between the atoms. Most metals' empty p shells aren't projected on, so their neighbours' counts and shares take in part of that weight.", "The d shell of Y is wide enough to take in part of the neighbours' states, so its weight in the filled states and at the Fermi level can be too high.", "These states are calculated without spin–orbit coupling, which would split Sb 5p."], "caution": "The crystal's structure or ground state is in some doubt; see the notes after the results.", "structure": {"cell": {"a": 9.545, "b": 9.733, "c": 10.943}, "sites": [["Y", "8l", 0, 0.2015, 0.1764], ["Y", "8m", 0.3038, 0, 0.2407], ["Y", "8n", 0.3123, 0.281, 0], ["Al", "4e", 0.1438, 0, 0], ["Al", "4i", 0, 0, 0.3811], ["Sb", "2b", 0, 0.5, 0.5], ["Sb", "2d", 0.5, 0, 0.5]], "relaxed_in": "r²SCAN", "starting_structure": "a calculated one from the Alexandria database"}, "values": {"filled_shells": {"Y 4d": {"electrons_per_atom": 2.0, "centre_eV": -1.33, "lower_mark_eV": -4.1, "upper_mark_eV": -0.2}, "Al 3p": {"electrons_per_atom": 2.5, "centre_eV": -1.68, "lower_mark_eV": -4.2, "upper_mark_eV": -0.5}, "Sb 5s": {"electrons_per_atom": 1.5, "centre_eV": -9.84, "lower_mark_eV": -10.0, "upper_mark_eV": -8.2}, "Sb 5p": {"electrons_per_atom": 3.7, "centre_eV": -3.13, "lower_mark_eV": -4.2, "upper_mark_eV": -1.7}}, "states_at_the_fermi_level_per_eV_per_atom": 0.67, "mean_states_per_eV_per_atom_in_ranges_from_the_fermi_level": {"−1.5 to 0 eV": 0.89, "−0.3 to 0 eV": 0.75, "0 to 0.3 eV": 0.76, "0 to 1.5 eV": 0.92}, "shares_at_the_fermi_level_percent": {"Y 4d": 80, "Al 3p": 9, "Sb 5p": 2, "the rest": 9}, "states_at_the_fermi_level_per_eV_per_atom_of_its_element": {"Y 4d": 0.8, "Al 3p": 0.27, "Sb 5s": 0.012, "Sb 5p": 0.13}}, "ground_state": {"method": "r²SCAN", "program": "our DFT code", "energy_above_hull_meV_per_atom": 85, "magnetic_order": "antiferromagnetic"}, "notes_on_the_results": {"notes": ["Within 1.5 eV of the Fermi level the density of states, per eV and atom and averaged over about 0.1 eV, is highest (1.25) at −0.60 eV. Within 1.5 eV of the Fermi level it is lowest (0.60) at the lower end of that range.", "The remaining notes are on the crystal's structure and ground state.", "DFT often gives a metal weak moments that the real one lacks, so this one's may not be real."]}, "run_times": {"this_property": ["Our DFT code, r²SCAN single point with density of states (36 atoms, 4×4×4 k-mesh, 294-point k-mesh for the density of states, spin-polarised): 14 min on 16 vCPUs (Intel Xeon)."]}}